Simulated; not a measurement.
{"formula": "WRu3", "space_group": "Pmmn", "property": "orbital make-up of the electronic states", "method": {"name": "r²SCAN, with Löwdin's projections of the states", "program": "our DFT code", "known_error": "In our tests on 61 crystals, our DFT code and VASP agreed within 0.05 eV on a centre and 1 point on a share nine times in ten, but another choice of orbitals often changes a share by 10 to 60% of itself, and typically moves a centre by 0.1 eV, or by 0.3 for an early metal's d and 0.7 for a metal's p."}, "notes": ["Our DFT code projects the states on free atoms' orbitals, made orthogonal by Löwdin's method, and our own script averages over energy, so counts and shares are approximate.", "A shell's centre is the mean energy of the middle 80% of its filled states, over all its element's atoms, and its marks are the means around their 10% and 90% points. Its count includes its share of the bonds, so a formally empty shell has one too.", "Energies are from the Fermi level, and states are counted down to −12 eV, or −17 for W 5d. A shell may have gaps between its marks, so its centre is a mean and needn't be a level. Weight in a distant band can pull a mark far out, and the centre too.", "Densities of states are of both spins, and are converged to about 5%, except beside narrow peaks and in dips. Those at the Fermi level are averaged over about 0.1 eV, so beside a steep edge they take in its tail.", "The rest of the states lies in shells that aren't named, such as most elements' outer s, or in no orbital, as between the atoms. Most metals' empty p shells aren't projected on, so their neighbours' counts and shares take in part of that weight.", "These states are calculated without spin–orbit coupling, which would split W 5d."], "caution": "The crystal's structure or ground state is in some doubt; see the notes after the results.", "structure": {"origin_choice": 2, "cell": {"a": 4.334, "b": 5.476, "c": 4.739}, "sites": [["W", "2a", 0.25, 0.25, 0.1626], ["Ru", "2b", 0.25, 0.75, 0.1683], ["Ru", "4e", 0.25, 0.0001, 0.6669]], "relaxed_in": "r²SCAN", "starting_structure": "a calculated one from the Alexandria database"}, "values": {"filled_shells": {"W 5d": {"electrons_per_atom": 4.8, "centre_eV": -2.86, "lower_mark_eV": -5.4, "upper_mark_eV": -0.5}, "Ru 4d": {"electrons_per_atom": 7.2, "centre_eV": -2.9, "lower_mark_eV": -5.3, "upper_mark_eV": -0.7}}, "states_at_the_fermi_level_per_eV_per_atom": 0.99, "mean_states_per_eV_per_atom_in_ranges_from_the_fermi_level": {"−1.5 to 0 eV": 1.2, "−0.3 to 0 eV": 1.11, "0 to 0.3 eV": 0.77, "0 to 1.5 eV": 0.68}, "shares_at_the_fermi_level_percent": {"Ru 4d": 73, "W 5d": 17, "the rest": 10}, "states_at_the_fermi_level_per_eV_per_atom_of_its_element": {"W 5d": 0.67, "Ru 4d": 0.97}}, "ground_state": {"method": "r²SCAN", "program": "our DFT code", "energy_above_hull_meV_per_atom": 16, "magnetic_order": "none"}, "notes_on_the_results": {"notes": ["Within 1.5 eV of the Fermi level the density of states, per eV and atom and averaged over about 0.1 eV, is highest (1.51) at the lower end of that range. Within 1.5 eV of the Fermi level it is lowest (0.46) at +0.45 eV.", "The remaining notes are on the crystal's structure and ground state.", "The crystal lies 16 meV per atom above another structure of this formula, one from the Materials Project in space group P6_3/mmc."]}, "run_times": {"this_property": ["Our DFT code, r²SCAN single point with density of states (8 atoms, 448 k-points, 2,520-point k-mesh for the density of states): 19 s on 16 vCPUs (AMD EPYC)."]}}